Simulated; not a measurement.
{"material": "amorphous SiO₂/largely crystalline HfO₂ with an oxide layer of 75% B and 25% Ce", "family": "dipole layers between amorphous silica and largely crystalline hafnia", "design": {"dopant": "B", "codopant": "Ce", "share": 25}, "added_cations_1e14_per_cm2": {"B": 5.44, "Ce": 1.81}, "method": "Learned potentials made this structure. NEP89 quenched the two films, and PET-MAD relaxed them, and then, with every mass set to 25 u, melted the middle of the stack at 5000 K, held it at 3200 K for 4.5 ps, cooled it to 1400 K in 9 ps and then to 100 K, and relaxed it. r²SCAN at 500 eV (PAW, Γ point, dipole correction) then relaxed it for up to 12 steps, towards 0.12 eV/Å. Atoms tagged 0 stayed where the potentials put them, and those tagged 2 moved as one body. The undoped stacks' and crystalline oxides' values were calculated beforehand in the DFT code, with the same PAW files. A threshold shift is the vacuum step of a blank, which is the same stack with a layer of HfO₂, less this stack's.", "check_against_measurements": "This method missed its check: for six elements, differences between mean shifts were 0.32 V off, where 0.25 was allowed and predicting no change gives 0.44. That supports a large change's direction, and not its size. The other quantities are unchecked. No measured shift was compared for B. No measured shift was compared for Ce.", "limits": "There is no silicon channel, gate metal or fixed charge, and the layer was put at the interface by hand. The potentials have no explicit long-range electrostatics. PET-MAD's energies favour large dipoles more than r²SCAN's do, so it probably exaggerates differences between layers. The slab's free faces can set its gap. The melt's height is fixed by an assumed volume for each oxide, which the added thickness mostly repeats.", "note": "This is one small glass. Its step scatters from glass to glass by 0.6 to 1.2 V, depending on the layer, so only the mean of many is a prediction. A state's shares are as the DFT code divides it among the atoms, and another division would give other shares.", "zero_of_the_shifts": "The blank only adds HfO₂ to HfO₂, which should shift nothing, yet its vacuum step lies 0.26 ± 0.05 V from that of the stack with no layer, for an unknown cause. So the zero of these shifts is unsure by about that much, and those from the blank were mostly more negative than the measured ones.", "threshold_shift_of_all_cells_V": {"mean": -0.508, "standard_error": 0.073, "cells": 122, "mean_from_the_stack_with_no_layer": -0.241}, "r2SCAN": {"vacuum_step_hafnia_less_silica_eV": -2.192, "slab_gap_eV": 1.126, "highest_filled_state_shares": {"O": 0.95, "Si": 0.0, "Hf": 0.04, "B": 0.0, "Ce": 0.0}, "lowest_empty_state_shares": {"O": 0.05, "Si": 0.0, "Hf": 0.0, "B": 0.0, "Ce": 0.94}, "threshold_shift_V": 1.102, "largest_force_left_eV_per_angstrom": 0.119, "dopants": {"B": {"effective_coordination_number": 2.82, "oxygen_bond_angstrom": 1.351, "share_of_its_oxygens_on_Si": 0.06, "share_of_its_oxygens_on_Hf": 0.71}, "Ce": {"effective_coordination_number": 5.39, "oxygen_bond_angstrom": 2.303, "share_of_its_oxygens_on_Si": 0.1, "share_of_its_oxygens_on_Hf": 0.6}}, "Si_O_Si_bridges": 44, "oxygens_on_one_Si": 8, "O_O_bonds": 0}, "structure_from_the_learned_potentials": {"cell_angstrom": [10.5, 10.5, 29.0], "elements": "O O O Si O O Si Si O O O O O O Si O O Si Si O O O Si O O Si Si Si Si O O O Si Si O O O O O O O O O Si O Si O O O O O O Si Si Si O Si O Si O Si O O Si O Si Si O O O O O O O Hf Hf O O O Hf O O O Hf O Hf Hf O O O O Hf O Hf O O Hf O Hf O Hf O O Hf O Hf O O O O O O Hf O O O O Hf Hf Hf O O O O O Hf O Hf O O O Hf Hf Hf O O Hf O Hf O O O O O B O O O B O O O O O B O O O Ce B O O B Ce B", "tags": "010101000100110001111001111100000010100001110011001100111000000011110011212111122111122221111111211112222122122221112211222111121211211221221121111111111111111111111", "positions_angstrom": [[1.491, 1.993, 8.782], [2.196, 4.062, 10.161], [9.067, 2.102, 5.276], [4.751, 9.295, 11.738], [9.126, 8.83, 7.434], [4.762, 8.82, 10.182], [10.117, 4.784, 8.158], [3.852, 3.66, 6.445], [1.049, 8.034, 7.5], [5.487, 3.01, 13.204], [8.272, 7.332, 5.433], [5.706, 0.946, 8.003], [7.435, 2.175, 9.676], [0.259, 10.168, 8.873], [5.2, 6.271, 7.059], [8.322, 10.027, 5.238], [3.523, 3.583, 8.005], [0.702, 0.932, 9.716], [7.712, 8.534, 15.41], [8.547, 0.674, 18.074], [9.134, 6.242, 11.637], [2.605, 4.09, 5.532], [10.39, 8.672, 8.436], [2.432, 2.475, 12.297], [0.668, 7.771, 12.206], [8.499, 2.145, 10.906], [7.634, 9.967, 11.382], [9.688, 4.768, 11.307], [1.323, 4.971, 5.907], [8.034, 4.657, 5.63], [4.728, 7.453, 6.054], [4.507, 6.543, 8.507], [7.152, 0.854, 8.754], [3.943, 8.838, 6.349], [1.712, 0.418, 10.884], [4.949, 4.838, 6.355], [10.029, 4.706, 9.731], [9.481, 3.463, 7.454], [6.614, 1.457, 5.557], [8.233, 0.871, 7.535], [0.058, 4.29, 5.168], [7.383, 10.097, 9.759], [6.983, 7.784, 14.167], [3.824, 7.869, 9.223], [1.112, 4.947, 7.535], [1.286, 8.006, 5.888], [9.964, 1.718, 10.37], [3.732, 1.951, 10.096], [4.82, 10.1, 5.923], [6.773, 6.34, 7.32], [8.619, 3.589, 11.627], [10.112, 7.775, 9.737], [9.26, 3.594, 5.836], [5.319, 1.043, 6.412], [2.763, 2.904, 9.199], [5.808, 5.777, 13.656], [3.02, 1.249, 11.382], [9.29, 6.03, 7.518], [9.034, 8.709, 5.809], [0.013, 8.662, 5.16], [8.076, 6.075, 6.437], [2.578, 8.879, 5.499], [1.52, 6.485, 5.41], [8.101, 0.973, 5.912], [6.681, 1.286, 14.572], [2.073, 3.97, 11.76], [9.814, 7.703, 11.338], [8.811, 8.918, 11.688], [3.565, 8.89, 7.928], [4.25, 2.17, 6.016], [6.297, 9.504, 12.132], [8.022, 0.965, 11.921], [6.978, 5.418, 23.134], [3.75, 10.3, 15.868], [4.266, 5.655, 23.234], [7.67, 2.41, 19.062], [4.052, 0.242, 12.058], [0.194, 10.23, 19.944], [5.907, 0.883, 19.607], [4.383, 1.752, 23.273], [8.29, 0.303, 23.276], [6.959, 9.359, 19.244], [7.954, 4.027, 20.313], [8.968, 9.466, 19.284], [2.419, 1.018, 19.814], [7.048, 7.345, 22.448], [1.484, 3.611, 21.665], [5.344, 7.368, 23.667], [0.064, 3.535, 23.253], [10.109, 9.204, 17.5], [1.534, 8.228, 16.788], [10.258, 3.786, 16.979], [9.097, 7.518, 18.949], [8.078, 1.002, 16.064], [8.274, 1.353, 20.825], [1.35, 2.673, 17.313], [9.64, 9.125, 23.069], [2.779, 6.897, 20.29], [4.108, 2.131, 19.741], [9.704, 2.811, 18.704], [10.198, 7.128, 17.157], [8.107, 8.103, 23.84], [8.393, 6.228, 21.303], [9.256, 5.154, 22.828], [5.773, 2.001, 21.84], [0.635, 1.371, 18.91], [2.797, 2.161, 22.192], [4.976, 5.442, 21.419], [5.471, 4.327, 16.585], [2.412, 5.067, 22.671], [3.061, 0.044, 23.433], [8.565, 9.058, 21.359], [6.468, 3.923, 21.686], [3.258, 2.808, 14.993], [3.456, 9.416, 21.101], [2.839, 3.754, 19.945], [10.339, 6.814, 23.314], [4.256, 8.981, 22.903], [4.59, 8.691, 16.571], [2.48, 7.016, 12.288], [4.713, 3.702, 23.748], [5.574, 0.062, 23.394], [8.101, 3.342, 22.732], [8.617, 9.842, 15.108], [4.017, 2.237, 17.836], [7.993, 5.826, 19.3], [5.64, 3.492, 19.643], [9.468, 1.846, 22.61], [4.026, 7.244, 17.963], [0.288, 0.397, 23.221], [6.544, 9.152, 16.409], [2.919, 1.512, 16.403], [6.91, 0.162, 21.768], [4.419, 7.89, 19.864], [4.921, 7.222, 15.258], [2.959, 7.395, 23.129], [1.77, 0.265, 21.7], [0.6, 5.547, 15.984], [1.376, 6.872, 21.922], [5.881, 8.816, 21.5], [0.399, 1.967, 21.082], [0.236, 5.201, 21.268], [0.918, 8.841, 22.036], [6.715, 2.278, 17.123], [6.084, 2.113, 13.833], [6.103, 6.547, 19.372], [0.571, 4.486, 12.136], [7.541, 4.288, 17.788], [1.936, 5.746, 15.602], [4.719, 9.579, 18.572], [9.272, 2.521, 15.805], [1.403, 0.174, 17.278], [2.325, 6.227, 14.401], [9.766, 5.392, 18.116], [0.935, 9.386, 17.155], [3.972, 8.223, 12.657], [3.122, 5.052, 12.337], [8.626, 7.357, 16.068], [4.089, 5.085, 18.396], [5.887, 10.121, 19.052], [2.899, 5.224, 16.464], [2.719, 7.324, 10.283], [5.906, 6.951, 14.328], [4.254, 4.6, 14.503], [6.539, 3.666, 17.074]]}, "structure_after_r2SCAN": {"cell_angstrom": [10.5, 10.5, 29.0], "elements": "O O O Si O O Si Si O O O O O O Si O O Si Si O O O Si O O Si Si Si Si O O O Si Si O O O O O O O O O Si O Si O O O O O O Si Si Si O Si O Si O Si O O Si O Si Si O O O O O O O Hf Hf O O O Hf O O O Hf O Hf Hf O O O O Hf O Hf O O Hf O Hf O Hf O O Hf O Hf O O O O O O Hf O O O O Hf Hf Hf O O O O O Hf O Hf O O O Hf Hf Hf O O Hf O Hf O O O O O B O O O B O O O O O B O O O Ce B O O B Ce B", "tags": "010101000100110001111001111100000010100001110011001100111000000011110011212111122111122221111111211112222122122221112211222111121211211221221121111111111111111111111", "positions_angstrom": [[1.491, 1.993, 8.782], [2.272, 4.076, 10.219], [9.067, 2.102, 5.276], [4.746, 9.333, 11.701], [9.126, 8.83, 7.434], [4.75, 8.84, 10.158], [10.117, 4.784, 8.158], [3.852, 3.66, 6.445], [1.049, 8.034, 7.5], [5.735, 3.656, 13.31], [8.272, 7.332, 5.433], [5.706, 0.946, 8.003], [7.438, 2.173, 9.684], [0.293, 10.149, 8.911], [5.2, 6.271, 7.059], [8.322, 10.027, 5.238], [3.523, 3.583, 8.005], [0.719, 0.933, 9.734], [8.036, 9.231, 15.607], [8.798, 1.392, 18.154], [9.146, 6.213, 11.634], [2.605, 4.09, 5.532], [10.39, 8.672, 8.436], [2.55, 2.534, 12.355], [0.623, 7.812, 12.2], [8.505, 2.123, 10.91], [7.618, 9.954, 11.37], [9.729, 4.745, 11.311], [1.323, 4.971, 5.907], [8.034, 4.657, 5.63], [4.728, 7.453, 6.054], [4.507, 6.543, 8.507], [7.152, 0.854, 8.754], [3.943, 8.838, 6.349], [1.728, 0.481, 10.932], [4.949, 4.838, 6.355], [10.066, 4.68, 9.736], [9.481, 3.463, 7.454], [6.614, 1.457, 5.557], [8.233, 0.871, 7.535], [0.058, 4.29, 5.168], [7.366, 10.092, 9.752], [7.36, 8.432, 14.372], [3.828, 7.877, 9.201], [1.112, 4.947, 7.535], [1.286, 8.006, 5.888], [9.961, 1.692, 10.373], [3.743, 1.96, 10.085], [4.82, 10.1, 5.923], [6.773, 6.34, 7.32], [8.662, 3.562, 11.646], [10.096, 7.755, 9.723], [9.26, 3.594, 5.836], [5.319, 1.043, 6.412], [2.762, 2.918, 9.207], [6.103, 6.49, 13.793], [3.056, 1.298, 11.399], [9.29, 6.03, 7.518], [9.034, 8.709, 5.809], [0.013, 8.662, 5.16], [8.076, 6.075, 6.437], [2.578, 8.879, 5.499], [1.52, 6.485, 5.41], [8.101, 0.973, 5.912], [6.976, 1.934, 14.633], [2.155, 4.024, 11.826], [9.784, 7.689, 11.316], [8.784, 8.897, 11.666], [3.565, 8.89, 7.928], [4.25, 2.17, 6.016], [6.29, 9.456, 12.118], [8.004, 0.947, 11.919], [7.376, 6.168, 23.252], [4.085, 11.092, 15.972], [4.664, 6.405, 23.352], [7.993, 3.144, 19.143], [4.111, 0.298, 12.045], [0.548, 11.012, 20.03], [6.256, 1.678, 19.642], [4.78, 2.502, 23.391], [8.688, 1.053, 23.394], [7.298, 10.133, 19.418], [8.295, 4.768, 20.395], [9.325, 10.238, 19.394], [2.796, 1.791, 19.946], [7.445, 8.095, 22.566], [1.882, 4.361, 21.783], [5.742, 8.118, 23.785], [0.461, 4.285, 23.371], [10.479, 9.956, 17.632], [1.928, 8.987, 16.93], [10.493, 4.515, 17.101], [9.489, 8.284, 19.116], [8.357, 1.721, 16.158], [8.639, 2.098, 20.92], [1.627, 3.44, 17.389], [10.038, 9.875, 23.187], [3.225, 7.617, 20.386], [4.479, 2.879, 19.797], [10.015, 3.511, 18.815], [10.567, 7.872, 17.326], [8.504, 8.853, 23.958], [8.791, 6.978, 21.421], [9.654, 5.904, 22.946], [6.171, 2.751, 21.958], [1.025, 2.153, 19.03], [3.194, 2.911, 22.31], [5.374, 6.192, 21.537], [5.782, 5.128, 16.729], [2.81, 5.817, 22.789], [3.458, 0.794, 23.551], [8.963, 9.808, 21.477], [6.866, 4.673, 21.804], [3.489, 3.543, 15.038], [3.854, 10.18, 21.222], [3.182, 4.523, 20.021], [10.737, 7.564, 23.432], [4.653, 9.732, 23.021], [4.866, 9.444, 16.653], [2.444, 7.112, 12.215], [5.111, 4.452, 23.866], [5.972, 0.812, 23.512], [8.499, 4.092, 22.85], [8.942, 10.529, 15.284], [4.3, 3.017, 17.902], [8.38, 6.587, 19.423], [5.963, 4.272, 19.723], [9.865, 2.597, 22.728], [4.421, 7.969, 18.07], [0.686, 1.147, 23.339], [6.829, 9.866, 16.544], [3.2, 2.274, 16.473], [7.308, 0.912, 21.886], [4.854, 8.655, 19.969], [5.172, 8.049, 15.275], [3.357, 8.145, 23.247], [2.167, 1.015, 21.818], [0.857, 6.249, 16.108], [1.773, 7.622, 22.04], [6.278, 9.566, 21.618], [0.776, 2.734, 21.199], [0.636, 5.956, 21.381], [1.315, 9.591, 22.154], [7.019, 3.063, 17.194], [6.354, 2.764, 13.918], [6.497, 7.34, 19.512], [0.616, 4.492, 12.152], [7.921, 5.05, 17.851], [2.182, 6.346, 15.693], [5.074, 10.346, 18.665], [9.556, 3.223, 15.914], [1.764, 0.932, 17.408], [2.538, 6.658, 14.43], [10.15, 6.136, 18.303], [1.306, 10.138, 17.289], [3.922, 8.298, 12.614], [3.125, 5.174, 12.425], [8.926, 8.077, 16.339], [4.367, 5.842, 18.498], [6.241, 10.893, 19.142], [3.165, 5.972, 16.6], [2.692, 7.355, 10.238], [6.215, 7.681, 14.448], [4.532, 5.298, 14.55], [6.868, 4.454, 17.174]]}, "run_times": ["melt and quench of 2 cells with the learned potential PET-MAD, 64 runs (165 atoms): 2,127 to 4,550 s each on 4 vCPUs (AMD EPYC, Intel Xeon).", "r²SCAN relaxation, 126 runs (165 atoms): 375 to 9,217 s each on 16 vCPUs (AMD EPYC, Intel Xeon).", "HSE06 single point, 3 runs (165 atoms): 893 to 955 s each on 16 vCPUs (Intel Xeon).", "r²SCAN relaxation, with no result as it passed its time limit: 21,604 s on 16 vCPUs (Intel Xeon)."]}